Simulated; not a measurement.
{"formula": "Sr2GdNbO6", "space_group": "P2_1/c", "property": "relaxed structure and formation energy", "method": {"name": "r²SCAN", "program": "dft", "known_error": "On oxides and halides in our tests, it missed measured formation enthalpies by 0.07 eV per atom and volumes by 1% on average. Its competing phases and elements may have used one too. Put on one zero, their energies agreed within 0.13 meV per atom in nine of ten, but about one magnetic run in fifty ended in another state."}, "notes": ["A learned potential took the relaxation's first steps, and DFT finished it. No distortion of lower symmetry was looked for, except any that an order of spins or orbitals brings, so the crystal may be unstable against one.", "The hull is built from a list of measured and predicted phases of these elements, in the same method. Most of those were relaxed by a learned potential and then loosely by DFT, which in a few left the potential's cell as it was.", "In our tests the cohesive energies of 22 transition metals missed by 0.4 eV per atom on average, and a compound carries its elements' errors in proportion.", "A label such as O1 counts that element's sites, in the structure's order.", "In a wide-gap oxide of Ti, V, Nb, Ta, Mo or W, the gap in r²SCAN is typically 0 to 15% below the measured edge of absorption, by our tests.", "r²SCAN can choose the wrong magnetic order, or give one to a crystal that really has none."], "caution": "Some of these results are doubtful; see the notes after them.", "structure": {"cell": {"a": 5.83, "b": 5.935, "c": 10.116, "beta": 124.95}, "sites": [["Sr", "4e", 0.2592, 0.0407, 0.7494], ["Gd", "2a", 0, 0, 0], ["Nb", "2d", 0.5, 0, 0.5], ["O", "4e", 0.1809, 0.0283, 0.2678], ["O", "4e", 0.2696, 0.6927, 0.0438], ["O", "4e", 0.3593, 0.2255, 0.0488]], "relaxed_in": "r²SCAN", "before_relaxation": {"source": "a calculated one from the Open Quantum Materials Database", "space_group": "P2_1/c", "cell": {"a": 5.827, "b": 5.925, "c": 10.113, "beta": 124.97}, "sites": [["Sr", "4e", 0.2594, 0.0411, 0.7495], ["Gd", "2a", 0, 0, 0], ["Nb", "2d", 0.5, 0, 0.5], ["O", "4e", 0.1765, 0.0287, 0.2658], ["O", "4e", 0.2674, 0.6933, 0.0449], ["O", "4e", 0.36, 0.2215, 0.0494]]}}, "values": {"formation_energy_eV_per_atom": -3.338, "energy_above_hull_meV_per_atom": 0, "cohesive_energy_eV_per_atom": 6.45, "band_gap_eV": 3.57, "gap_is_direct": true, "least_direct_gap_eV": 3.57, "density_g_per_cm3": 6.04, "volume_Å3_per_atom": 14.34, "magnetic_order": "ferromagnetic", "kind_of_order_is_decided_in_this_method": false, "net_moment_μB_per_formula_unit": 7.0, "dimensions_of_bonding": 3, "is_polar": false, "nearest_neighbours_Å": {"Nb–O": 2.0, "Gd–O": 2.28, "Sr–O": 2.5}, "neighbours": {"Sr": "8 O at 2.50 to 2.95 Å [2 more O at 3.39 to 3.43 Å]", "Gd": "6 O (4 at 2.28 and 2 at 2.29 Å) [GdO₆ octahedron]", "Nb": "6 O (4 at 2.00 and 2 at 2.01 Å) [NbO₆ octahedron]", "O1": "1 Nb at 2.00 Å, 1 Gd at 2.28 Å and 2 Sr at 2.50 and 2.62 Å", "O2": "1 Nb at 2.00 Å, 1 Gd at 2.28 Å and 3 Sr (1 at 2.53, 1 at 2.80 and 1 at 2.94 Å)", "O3": "1 Nb at 2.01 Å, 1 Gd at 2.29 Å and 3 Sr (1 at 2.53, 1 at 2.78 and 1 at 2.95 Å)"}, "shortest_distances_of_other_pairs_Å": {"Sr–Gd": 3.42, "Sr–Nb": 3.43}, "lowest_mixture_of_other_formulas": [{"formula": "Sr4Nb2O9", "space_group": "P6_3/m", "share_of_atoms": 0.75, "formation_energy_eV_per_atom": -3.182, "structure_is_from": "the Materials Project"}, {"formula": "Gd2O3", "space_group": "Ia-3", "share_of_atoms": 0.25, "formation_energy_eV_per_atom": -3.722, "structure_is_from": "the Materials Project"}], "energy_above_that_mixture_meV_per_atom": -21}, "notes_on_the_results": {"notes": ["The lowest orders that were compared lie within 1 meV per magnetic atom of each other, so in this method the crystal would order only below about 10 K, if at all, unless other pairs of spins couple more strongly.", "Through its 8 O, Sr shares faces with 1 Gd and 1 Nb, edges with 4 Sr, 2 Gd and 2 Nb, and corners with 6 Sr, 1 Gd and 1 Nb. Through its 6 O, Gd shares faces with 2 Sr, edges with 4 Sr, and corners with 2 Sr and 6 Nb. Through its 6 O, Nb shares faces with 2 Sr, edges with 4 Sr, and corners with 2 Sr and 6 Gd.", "The formation energy is relative to fcc Sr (ferromagnetic in r²SCAN, unlike the real metal; the moments lower that metal by about 8 meV per Sr atom), ferromagnetic hcp Gd, bcc Nb and O₂ molecules.", "Learned potentials relaxed some other structures of this formula and put them higher, and DFT didn't calculate them, so one may still be lower. The nearest are in space groups Pn-3 and Fm-3m, and are estimated to lie about 35 and 95 meV per atom higher.", "The relaxed crystal is itself among the listed phases, one built by analogy with a form of Sr₂YNbO₆.", "The magnetic order is undecided, since the lowest states are too close to rank with confidence.", "The gap depends on the order: in r²SCAN and on the same k-points, another state, with opposed spins and no net moment, has a gap that is 0.17 eV wider.", "The band gap is direct, at Γ. Both edges of the gap belong to the majority spin."]}, "run_times": {"relaxation_and_ground_state": ["r²SCAN single point, 4 runs (20 atoms, spin-polarised): from 20 s (36 k-points, light settings) to 32 s (36 k-points) on 4 vCPUs (AMD EPYC), summing to 99 s.", "r²SCAN single point, 11 runs (spin-polarised): from 9 s (20 atoms, 36 k-points, light settings) to 78 s (40 atoms, 80 k-points) on 16 vCPUs (AMD EPYC), summing to 4.6 min.", "r²SCAN relaxation (20 atoms, 36 k-points, spin-polarised, 5 steps): 18 s on 16 vCPUs (AMD EPYC).", "r²SCAN single point with band energies, 2 runs (20 atoms, 160 k-points, spin-polarised): 26 s (bands at 27 k-points) and 39 s (bands at 96 k-points) on 16 vCPUs (AMD EPYC).", "Together these used 1.7 vCPU-hours."]}}